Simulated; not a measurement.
{"material": "amorphous Bi₆₃Zr₂₀Ta₁₇ oxide", "family": "optical oxide films and glasses", "design": {"base": "Bi", "second": "Zr", "second_percent": 20, "third": "Ta", "third_percent": 17, "fourth": null, "fourth_percent": 0}, "nominal_atomic_percent": {"Bi": 22.74, "O": 63.9, "Ta": 6.14, "Zr": 7.22}, "method": "One cell of this glass, which learned potentials quenched from the melt and DFT then relaxed. One cell's values scatter about the glass's. Springs kept the hot anions from pairing. So fast a quench leaves more disorder than a real glass has, and the composition may really crystallise or unmix. VASP then calculated the cells in r²SCAN+rVV10 at one k-point, without spin. A cell counts as relaxed if no force is over 0.15 eV/Å. A learned potential proposes how the ions follow a strain or a field, and directions in which it slides are pinned. That can leave one cell's modulus a fifth too high. The moduli are Voigt's averages, an upper bound. Neighbours are counted within 1.32 times the cation's usual distance to its three nearest anions, and their means are over the cations. The mean bond length averages each kind of bond's median. The formation energy is from the elements' crystals and molecules, whose runs had their own cutoff and k-meshes, with no correction. The electrons' responses are plain r²SCAN's. The spectrum is of independent electrons on a finer mesh, with the empty bands raised by HSE06's shift. Tauc's line is fitted where α is 30,000 to 200,000 per cm, and no gap is given where it ends well below the cells' lowest transitions. The index is at 633 nm, from ε∞ in a finite field, with that spectrum's dispersion.", "check_against_measurements": {"summary": "Against measurements on dense films and bulk glasses of oxides and oxynitrides, this method's mean error, and its root-mean-square error in a change, were: density 1% low and 5% (45 cases); Young's modulus 18% low and 21% (29 cases); index 1% high and 3% (34 cases); dielectric constant κ 3% low and 37% (76 cases); Tauc gap 13% low and 23% (31 cases, and 1 with no value). Over amorphous materials of all sorts, they were 1% high and 2% for 50 bond lengths, and 1% high and 13% for 53 coordination numbers. No formation energy or thermal conductivity was compared.", "properties": {"density": {"bar": "met", "least_change_taken_as_resolved": "12%"}, "Young's modulus": {"bar": "missed, with an error in a change of 21% (23% among films), against a bar of 11% and 64% for predicting no change", "least_change_taken_as_resolved": "26%"}, "refractive index": {"bar": "missed, with an error in a change of 4.1% among films, against a bar of 3.5% and 19% for predicting no change", "least_change_taken_as_resolved": "7%"}, "dielectric constant κ": {"bar": "missed, with an error in a change of 37% (45% among films), against a bar of 15% and 90% for predicting no change", "least_change_taken_as_resolved": "57%"}, "Tauc gap": {"bar": "missed, with an error in a change of 23%, against a bar of 9% and 39% for predicting no change", "least_change_taken_as_resolved": "26%"}, "mean bond length": {"bar": "missed, with an error in a change of 2.7% among films, against a bar of 2% and 22% for predicting no change", "least_change_taken_as_resolved": "4%"}, "mean coordination number": {"bar": "missed, with an error in a change of 13% (15% among films), against a bar of 10% and 69% for predicting no change", "least_change_taken_as_resolved": "17%"}}}, "atoms_in_the_cell": {"Bi": 22, "O": 62, "Ta": 6, "Zr": 7}, "density_g_per_cm3": 8.064, "youngs_modulus_gpa": 59.41, "mean_coordination": 5.457, "mean_bond_length_angstrom": 2.188, "formation_energy_ev_per_atom": -2.19, "bulk_modulus_gpa": 53.577, "shear_modulus_gpa": 22.586, "failures": [], "structure_from_the_learned_potential": {"cubic_cell_side_angstrom": 11.671, "positions_angstrom": {"Bi": [[3.119, 6.783, 2.717], [11.386, 5.827, 4.744], [0.853, 8.137, 7.955], [6.048, 11.049, 7.641], [8.149, 6.503, 2.505], [2.64, 2.688, 4.558], [4.986, 5.46, 11.451], [3.404, 10.397, 2.204], [11.565, 1.199, 8.695], [9.188, 3.155, 11.252], [5.672, 8.864, 4.448], [9.317, 6.628, 10.936], [9.345, 1.215, 6.0], [4.819, 7.226, 7.493], [11.221, 2.415, 2.529], [5.648, 1.588, 11.262], [10.058, 4.7, 7.82], [4.917, 8.583, 11.205], [0.964, 5.239, 11.431], [2.295, 11.064, 6.018], [2.369, 2.048, 11.43], [9.432, 8.649, 5.894]], "O": [[9.569, 10.843, 5.35], [0.853, 1.26, 1.27], [11.391, 6.911, 0.189], [5.767, 5.198, 1.737], [4.019, 10.474, 11.638], [9.764, 0.178, 7.964], [2.565, 6.869, 7.104], [7.511, 3.749, 6.906], [8.012, 7.263, 4.83], [7.873, 3.215, 9.665], [11.292, 0.776, 3.751], [3.964, 3.777, 3.185], [1.736, 5.886, 9.613], [3.619, 8.956, 3.901], [10.534, 9.17, 3.336], [5.276, 2.741, 7.973], [5.085, 3.583, 10.63], [9.56, 5.146, 5.701], [10.794, 1.645, 10.687], [5.075, 10.107, 9.428], [7.825, 9.932, 7.72], [11.324, 7.635, 5.887], [6.447, 2.427, 1.654], [7.846, 10.438, 2.856], [8.291, 10.073, 10.439], [5.155, 9.723, 6.292], [6.061, 1.948, 3.973], [3.752, 8.364, 1.399], [7.031, 0.112, 0.842], [1.6, 1.29, 6.634], [6.744, 5.784, 10.248], [0.852, 10.017, 7.028], [5.265, 11.144, 3.005], [2.352, 9.241, 9.437], [4.26, 1.444, 6.009], [0.433, 5.159, 7.268], [1.097, 7.373, 2.75], [4.291, 5.28, 8.339], [2.12, 3.272, 8.843], [8.78, 5.319, 0.768], [9.866, 11.258, 1.211], [3.783, 1.199, 9.793], [5.348, 6.938, 5.444], [6.56, 8.72, 0.756], [0.843, 3.582, 3.654], [3.27, 11.418, 7.9], [10.265, 6.498, 2.961], [7.589, 4.7, 3.56], [7.309, 0.882, 6.281], [1.728, 0.071, 10.747], [10.055, 8.564, 8.265], [5.723, 4.22, 5.046], [8.532, 1.119, 3.438], [0.422, 9.635, 1.062], [6.796, 6.078, 7.538], [10.943, 10.628, 9.985], [9.4, 8.305, 0.988], [10.345, 4.697, 10.322], [2.694, 5.759, 0.873], [3.975, 1.436, 0.892], [2.822, 3.841, 6.375], [10.495, 2.704, 7.653]], "Ta": [[5.847, 3.756, 3.044], [9.354, 10.167, 8.917], [6.824, 0.608, 2.696], [3.248, 10.794, 9.776], [2.279, 5.015, 7.915], [11.252, 8.137, 1.893]], "Zr": [[3.347, 1.966, 7.819], [6.035, 2.45, 6.052], [8.086, 9.985, 0.8], [7.298, 5.486, 5.633], [9.821, 11.085, 3.343], [11.533, 11.369, 0.087], [6.421, 4.355, 8.754]]}}, "structure_relaxed_by_dft": {"cubic_cell_side_angstrom": 11.463, "positions_angstrom": {"Bi": [[3.369, 6.747, 2.66], [11.419, 5.701, 4.579], [0.739, 7.902, 7.99], [5.872, 10.778, 7.522], [8.14, 6.62, 2.355], [2.492, 2.56, 4.357], [4.442, 5.429, 11.069], [3.573, 10.294, 1.895], [11.38, 1.213, 8.464], [8.926, 3.09, 11.082], [5.883, 8.899, 4.241], [8.558, 6.398, 10.396], [9.039, 1.324, 5.797], [4.863, 7.161, 7.164], [10.76, 2.488, 2.658], [5.617, 1.538, 11.003], [10.03, 4.752, 7.404], [5.454, 8.49, 10.959], [0.758, 5.273, 11.239], [2.055, 10.746, 5.799], [2.461, 2.12, 11.301], [9.411, 8.53, 5.75]], "O": [[9.454, 10.791, 5.265], [0.788, 1.584, 1.395], [0.167, 7.23, 0.246], [5.401, 5.277, 1.548], [4.374, 10.335, 11.264], [9.539, 0.034, 8.091], [2.635, 6.679, 6.933], [7.38, 3.508, 6.657], [8.159, 7.075, 4.672], [7.391, 2.866, 9.66], [11.189, 0.915, 3.946], [3.773, 3.778, 3.079], [1.706, 5.684, 9.387], [3.88, 8.762, 3.597], [10.495, 8.829, 3.796], [5.157, 2.547, 7.782], [4.526, 3.414, 10.656], [9.541, 4.686, 5.251], [10.686, 1.703, 10.493], [4.622, 9.427, 8.937], [7.598, 9.543, 7.588], [10.839, 7.021, 6.311], [6.486, 2.551, 1.499], [8.003, 10.474, 2.841], [7.451, 9.69, 10.231], [5.0, 9.516, 6.1], [5.778, 1.948, 3.72], [3.802, 8.128, 1.047], [7.125, 0.286, 0.771], [1.439, 1.232, 6.417], [6.658, 5.535, 10.01], [0.577, 9.638, 6.768], [5.41, 10.932, 2.889], [1.823, 9.183, 9.539], [4.108, 1.144, 5.836], [0.635, 4.789, 6.851], [1.344, 7.432, 2.849], [4.349, 5.093, 8.22], [2.052, 3.099, 8.653], [8.628, 5.264, 0.682], [9.755, 0.321, 1.495], [3.67, 1.015, 9.585], [5.502, 6.834, 5.128], [6.72, 8.734, 1.163], [0.731, 3.684, 3.764], [2.93, 11.058, 7.747], [10.302, 6.352, 2.714], [7.383, 4.73, 3.291], [6.989, 0.681, 6.008], [1.749, 0.0, 10.864], [9.965, 8.434, 8.586], [5.615, 4.155, 4.862], [8.439, 1.444, 3.588], [0.176, 9.932, 1.711], [6.864, 5.898, 7.313], [9.871, 10.39, 10.67], [9.389, 8.394, 1.257], [9.784, 4.7, 9.868], [2.582, 5.36, 0.83], [3.967, 1.258, 1.005], [3.002, 3.614, 6.23], [10.239, 2.67, 7.596]], "Ta": [[5.673, 3.815, 2.828], [8.943, 9.918, 8.96], [6.901, 0.735, 2.634], [3.107, 10.48, 9.619], [2.379, 4.842, 7.699], [11.233, 8.02, 1.958]], "Zr": [[3.222, 1.767, 7.635], [5.776, 2.308, 5.789], [8.255, 10.013, 0.711], [7.285, 5.309, 5.361], [10.034, 10.792, 3.336], [11.313, 0.016, 0.274], [6.313, 4.172, 8.419]]}}, "run_times": ["melt and quench on the learned potential PET-MAD-S 1.6 (with VASP's single points, to correct its pressure), 6 runs (97 atoms): 6,474 to 9,717 s each on 4 vCPUs (AMD EPYC).", "r²SCAN+rVV10 relaxation in VASP, 6 runs (97 atoms): 416 to 3,097 s each on 16 vCPUs (AMD EPYC, Intel Xeon).", "r²SCAN response to a field in VASP, 3 runs (97 atoms): 1,937 to 8,242 s each on 16 vCPUs (AMD EPYC).", "r²SCAN response to a field in VASP (again, by damped steps, as the Born charges had missed their sum rule), 2 runs (97 atoms): 3,570 to 5,684 s each on 16 vCPUs (AMD EPYC).", "r²SCAN+rVV10 elastic constants in VASP, 6 runs (97 atoms): 880 to 1,597 s each on 16 vCPUs (AMD EPYC).", "HSE06 levels in VASP, 4 runs (97 atoms): 294 to 381 s each on 16 vCPUs (AMD EPYC).", "r²SCAN optical spectrum in VASP, 4 runs (97 atoms): 549 to 1,015 s each on 16 vCPUs (AMD EPYC).", "r²SCAN response to a field in VASP (again, by damped steps, as the Born charges had missed their sum rule), with no result: 6,124 s on 16 vCPUs (AMD EPYC).", "r²SCAN response to a field in VASP, with no result: 9,986 s on 16 vCPUs (AMD EPYC)."]}